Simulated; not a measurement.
{"material": "amorphous SiO₂/largely crystalline HfO₂ with an oxide layer of 75% Ag and 25% Mo", "family": "dipole layers between amorphous silica and largely crystalline hafnia", "design": {"dopant": "Mo", "codopant": "Ag", "share": 75}, "added_cations_1e14_per_cm2": {"Ag": 5.44, "Mo": 1.81}, "method": "Learned potentials made this structure. NEP89 quenched the two films, and PET-MAD relaxed them, and then, with every mass set to 25 u, melted the middle of the stack at 5000 K, held it at 3200 K for 4.5 ps, cooled it to 1400 K in 9 ps and then to 100 K, and relaxed it. r²SCAN at 500 eV (PAW, Γ point, dipole correction) then relaxed it for up to 12 steps, towards 0.12 eV/Å. Atoms tagged 0 stayed where the potentials put them, and those tagged 2 moved as one body. The undoped stacks' and crystalline oxides' values were calculated beforehand in the DFT code, with the same PAW files. A threshold shift is the vacuum step of a blank, which is the same stack with a layer of HfO₂, less this stack's.", "check_against_measurements": "This method missed its check: for six elements, differences between mean shifts were 0.32 V off, where 0.25 was allowed and predicting no change gives 0.44. That supports a large change's direction, and not its size. The other quantities are unchecked. No measured shift was compared for Ag. No measured shift was compared for Mo.", "limits": "There is no silicon channel, gate metal or fixed charge, and the layer was put at the interface by hand. The potentials have no explicit long-range electrostatics. PET-MAD's energies favour large dipoles more than r²SCAN's do, so it probably exaggerates differences between layers. The slab's free faces can set its gap. The melt's height is fixed by an assumed volume for each oxide, which the added thickness mostly repeats.", "note": "This is one small glass. Its step scatters from glass to glass by 0.6 to 1.2 V, depending on the layer, so only the mean of many is a prediction. A state's shares are as the DFT code divides it among the atoms, and another division would give other shares.", "zero_of_the_shifts": "The blank only adds HfO₂ to HfO₂, which should shift nothing, yet its vacuum step lies 0.26 ± 0.05 V from that of the stack with no layer, for an unknown cause. So the zero of these shifts is unsure by about that much, and those from the blank were mostly more negative than the measured ones.", "threshold_shift_of_all_cells_V": {"mean": -0.892, "standard_error": 0.084, "cells": 124, "mean_from_the_stack_with_no_layer": -0.617}, "r2SCAN": {"vacuum_step_hafnia_less_silica_eV": -0.963, "slab_gap_eV": 1.498, "highest_filled_state_shares": {"O": 0.35, "Si": 0.01, "Hf": 0.03, "Ag": 0.61, "Mo": 0.01}, "lowest_empty_state_shares": {"O": 0.38, "Si": 0.02, "Hf": 0.02, "Ag": 0.01, "Mo": 0.58}, "threshold_shift_V": -0.814, "largest_force_left_eV_per_angstrom": 0.062, "dopants": {"Ag": {"effective_coordination_number": 2.67, "oxygen_bond_angstrom": 2.235, "share_of_its_oxygens_on_Si": 0.44, "share_of_its_oxygens_on_Hf": 0.38}, "Mo": {"effective_coordination_number": 4.29, "oxygen_bond_angstrom": 1.817, "share_of_its_oxygens_on_Si": 0.6, "share_of_its_oxygens_on_Hf": 0.1}}, "Si_O_Si_bridges": 43, "oxygens_on_one_Si": 10, "O_O_bonds": 0}, "structure_from_the_learned_potentials": {"cell_angstrom": [10.5, 10.5, 30.0], "elements": "O O Si O Si Si Si O O O O Si O O O O O O O Si O Si O Si O Si Si O O Si O Si O O O O O Si O O Si O Si Si O O Si O O O O Si Si O O O Si O Si O O O O O O O O Si O Si Si O O O O O Hf O O Hf Hf Hf O O Hf O O O O O Hf O O Hf Hf Hf Hf O O O O O Hf O Hf O O O Hf O O O O O O O Hf Hf Hf Hf Hf O Hf Hf O O O O O O Hf O O Hf O O O Hf O O Hf O O O O Ag Ag Ag O Mo O O Mo O O O O O Ag Ag Ag", "tags": "10101110010010010110101010010010010000111011101000000100111001110110001011212111111121122221121212111121122121122222111111212111111121111221111111111111111111111", "positions_angstrom": [[3.654, 1.138, 10.104], [4.858, 1.587, 7.853], [4.933, 6.788, 9.722], [4.294, 5.002, 6.931], [1.251, 4.606, 13.339], [4.385, 0.986, 11.521], [4.557, 7.923, 14.17], [9.667, 4.363, 6.335], [8.791, 8.791, 8.479], [0.9, 1.223, 11.365], [9.619, 6.216, 7.999], [8.195, 3.984, 6.956], [4.007, 5.899, 10.712], [8.882, 0.385, 5.384], [7.023, 5.058, 6.6], [0.311, 5.572, 12.403], [2.601, 3.229, 6.12], [3.303, 1.692, 12.49], [9.273, 2.781, 10.817], [2.325, 1.642, 6.22], [3.701, 9.296, 14.288], [7.65, 1.052, 6.23], [5.896, 8.249, 13.287], [9.894, 7.629, 8.735], [3.408, 0.892, 15.826], [5.708, 5.776, 7.188], [1.197, 8.036, 6.459], [1.512, 9.3, 15.694], [0.794, 8.129, 8.057], [0.125, 5.529, 6.905], [5.776, 7.813, 10.622], [8.999, 10.402, 8.484], [2.305, 1.253, 7.823], [6.768, 3.767, 10.749], [0.942, 1.291, 5.478], [7.701, 0.554, 7.782], [5.988, 5.991, 8.776], [3.509, 1.893, 8.73], [4.663, 9.887, 11.676], [7.443, 9.51, 11.692], [3.937, 5.651, 12.307], [0.524, 9.231, 5.607], [5.98, 8.887, 11.8], [1.702, 1.639, 12.723], [8.782, 7.29, 12.447], [8.339, 3.732, 8.553], [2.565, 10.254, 14.98], [3.242, 3.494, 8.74], [4.696, 9.592, 7.296], [5.389, 7.23, 6.526], [7.774, 2.646, 6.177], [4.857, 0.524, 6.595], [4.173, 8.086, 7.204], [8.807, 5.305, 10.676], [3.883, 7.493, 8.698], [3.593, 0.827, 5.611], [8.272, 3.883, 10.161], [1.606, 0.528, 13.884], [9.7, 6.348, 11.488], [1.544, 5.079, 7.565], [6.196, 0.616, 5.697], [9.136, 0.695, 12.55], [2.741, 4.673, 12.683], [10.263, 7.336, 10.302], [0.556, 6.672, 5.839], [9.318, 0.332, 9.983], [5.374, 5.024, 12.76], [10.387, 0.167, 5.964], [2.803, 8.039, 6.343], [2.924, 4.26, 7.335], [9.773, 1.301, 11.176], [10.269, 0.291, 7.574], [4.981, 2.944, 21.109], [8.441, 0.974, 21.865], [6.007, 4.596, 22.792], [7.427, 9.953, 20.016], [1.732, 6.342, 23.769], [4.947, 6.38, 21.292], [1.848, 10.226, 18.161], [1.705, 6.189, 19.805], [0.863, 4.225, 16.796], [5.8, 3.156, 19.093], [7.19, 2.264, 20.27], [8.388, 8.215, 21.801], [9.417, 1.094, 23.547], [9.525, 2.887, 19.276], [10.072, 9.544, 19.789], [6.005, 1.095, 22.799], [8.203, 2.843, 23.893], [3.062, 8.094, 23.73], [6.895, 6.348, 22.174], [8.785, 0.742, 17.865], [4.884, 0.008, 18.184], [1.732, 9.839, 23.772], [3.942, 8.092, 21.863], [6.896, 2.845, 22.174], [1.489, 2.925, 20.055], [8.201, 6.338, 23.889], [1.791, 5.756, 17.847], [2.526, 8.08, 20.123], [7.732, 8.43, 17.879], [10.145, 6.78, 19.536], [9.419, 4.594, 23.534], [3.059, 1.238, 19.99], [8.523, 2.937, 17.35], [3.058, 1.092, 23.72], [10.48, 2.836, 22.831], [1.767, 2.812, 18.048], [6.895, 9.846, 22.177], [8.418, 4.482, 21.721], [2.491, 6.297, 21.91], [8.201, 9.84, 23.9], [10.48, 6.341, 22.833], [10.479, 9.84, 22.842], [6.005, 8.095, 22.801], [0.692, 4.589, 24.607], [3.95, 4.66, 21.879], [3.999, 1.085, 21.887], [6.824, 10.256, 17.842], [9.05, 4.969, 19.699], [3.249, 1.093, 17.9], [9.628, 4.779, 17.614], [9.417, 8.094, 23.543], [8.595, 8.141, 19.67], [3.06, 4.596, 23.719], [6.704, 1.883, 17.861], [0.523, 1.213, 20.551], [2.518, 9.928, 21.92], [6.525, 0.254, 15.892], [7.597, 6.414, 20.229], [5.631, 2.003, 15.955], [4.928, 9.829, 21.338], [0.692, 1.094, 24.616], [9.064, 0.99, 19.915], [0.214, 9.068, 12.398], [8.824, 9.166, 14.486], [0.501, 4.628, 20.444], [1.731, 2.841, 23.767], [0.691, 8.088, 24.614], [10.127, 2.706, 16.178], [1.527, 9.933, 20.041], [3.053, 4.561, 20.011], [4.475, 2.811, 17.51], [2.542, 2.849, 21.926], [0.956, 3.004, 13.182], [9.348, 1.756, 14.456], [2.319, 8.785, 11.913], [1.742, 7.54, 16.753], [5.347, 2.667, 14.029], [9.031, 9.169, 12.782], [1.199, 4.925, 14.913], [7.101, 3.413, 15.923], [6.231, 3.347, 12.577], [5.0, 7.154, 15.484], [3.638, 7.045, 13.095], [7.792, 3.431, 13.197], [7.26, 4.349, 18.619], [5.809, 1.69, 11.702], [6.137, 5.336, 15.716], [7.164, 8.068, 15.723], [10.295, 10.242, 16.647]]}, "structure_after_r2SCAN": {"cell_angstrom": [10.5, 10.5, 30.0], "elements": "O O Si O Si Si Si O O O O Si O O O O O O O Si O Si O Si O Si Si O O Si O Si O O O O O Si O O Si O Si Si O O Si O O O O Si Si O O O Si O Si O O O O O O O O Si O Si Si O O O O O Hf O O Hf Hf Hf O O Hf O O O O O Hf O O Hf Hf Hf Hf O O O O O Hf O Hf O O O Hf O O O O O O O Hf Hf Hf Hf Hf O Hf Hf O O O O O O Hf O O Hf O O O Hf O O Hf O O O O Ag Ag Ag O Mo O O Mo O O O O O Ag Ag Ag", "tags": "10101110010010010110101010010010010000111011101000000100111001110110001011212111111121122221121212111121122121122222111111212111111121111221111111111111111111111", "positions_angstrom": [[3.617, 1.173, 10.115], [4.858, 1.587, 7.853], [4.905, 6.769, 9.741], [4.294, 5.002, 6.931], [1.128, 4.731, 13.387], [4.289, 1.033, 11.56], [4.347, 8.102, 14.196], [9.667, 4.363, 6.335], [8.791, 8.791, 8.479], [0.781, 1.313, 11.365], [9.619, 6.216, 7.999], [8.195, 3.984, 6.956], [3.934, 5.888, 10.704], [8.882, 0.385, 5.384], [7.023, 5.058, 6.6], [0.193, 5.666, 12.425], [2.601, 3.229, 6.12], [3.171, 1.745, 12.482], [9.133, 2.798, 10.84], [2.325, 1.642, 6.22], [3.424, 9.434, 14.337], [7.65, 1.052, 6.23], [5.739, 8.441, 13.393], [9.894, 7.629, 8.735], [3.08, 1.084, 15.885], [5.708, 5.776, 7.188], [1.197, 8.036, 6.459], [1.185, 9.537, 15.757], [0.794, 8.129, 8.057], [0.125, 5.529, 6.905], [5.677, 7.79, 10.719], [8.999, 10.402, 8.484], [2.305, 1.253, 7.823], [6.664, 3.805, 10.759], [0.942, 1.291, 5.478], [7.701, 0.554, 7.782], [5.988, 5.991, 8.776], [3.509, 1.893, 8.73], [4.542, 9.929, 11.681], [7.314, 9.56, 11.69], [3.852, 5.768, 12.321], [0.524, 9.231, 5.607], [5.855, 8.934, 11.848], [1.571, 1.75, 12.716], [8.636, 7.343, 12.398], [8.339, 3.732, 8.553], [2.295, 10.412, 15.034], [3.242, 3.494, 8.74], [4.696, 9.592, 7.296], [5.389, 7.23, 6.526], [7.774, 2.646, 6.177], [4.857, 0.524, 6.595], [4.173, 8.086, 7.204], [8.722, 5.332, 10.661], [3.883, 7.493, 8.698], [3.593, 0.827, 5.611], [8.165, 3.909, 10.165], [1.401, 0.662, 13.881], [9.587, 6.395, 11.48], [1.544, 5.079, 7.565], [6.196, 0.616, 5.697], [9.011, 0.74, 12.568], [2.644, 4.845, 12.799], [10.216, 7.357, 10.308], [0.556, 6.672, 5.839], [9.271, 0.335, 9.992], [5.289, 5.144, 12.77], [10.387, 0.167, 5.964], [2.803, 8.039, 6.343], [2.924, 4.26, 7.335], [9.654, 1.331, 11.194], [10.269, 0.291, 7.574], [4.489, 3.289, 21.175], [7.941, 1.309, 21.948], [5.501, 4.937, 22.873], [6.95, 10.274, 20.103], [1.226, 6.683, 23.85], [4.441, 6.722, 21.381], [1.364, 10.574, 18.226], [1.202, 6.513, 19.886], [0.454, 4.498, 16.858], [5.35, 3.448, 19.145], [6.704, 2.58, 20.353], [7.88, 8.545, 21.888], [8.911, 1.434, 23.627], [9.036, 3.191, 19.369], [9.605, 9.852, 19.893], [5.499, 1.436, 22.88], [7.697, 3.184, 23.974], [2.556, 8.435, 23.811], [6.389, 6.689, 22.254], [8.364, 1.032, 17.951], [4.438, 0.311, 18.279], [1.226, 10.18, 23.853], [3.434, 8.434, 21.949], [6.39, 3.186, 22.255], [1.021, 3.255, 20.133], [7.695, 6.679, 23.97], [1.311, 6.047, 17.931], [2.024, 8.406, 20.191], [7.283, 8.727, 17.972], [9.651, 7.084, 19.597], [8.913, 4.935, 23.615], [2.598, 1.567, 20.047], [8.112, 3.205, 17.402], [2.552, 1.433, 23.801], [9.975, 3.177, 22.911], [1.312, 3.116, 18.115], [6.39, 10.187, 22.258], [7.917, 4.803, 21.798], [1.983, 6.638, 21.992], [7.695, 10.181, 23.98], [9.974, 6.682, 22.914], [9.973, 10.18, 22.923], [5.499, 8.436, 22.882], [0.186, 4.93, 24.687], [3.45, 4.998, 21.964], [3.5, 1.426, 21.973], [6.379, 10.552, 17.932], [8.56, 5.273, 19.763], [2.814, 1.394, 17.964], [9.2, 5.033, 17.672], [8.912, 8.435, 23.623], [8.122, 8.455, 19.772], [2.554, 4.936, 23.799], [6.272, 2.166, 17.932], [0.055, 1.54, 20.64], [2.023, 10.263, 22.002], [6.125, 0.498, 15.972], [7.109, 6.733, 20.317], [5.231, 2.235, 16.001], [4.429, 10.169, 21.421], [0.186, 1.435, 24.696], [8.598, 1.308, 20.014], [0.081, 9.124, 12.436], [8.644, 9.187, 14.488], [0.003, 4.94, 20.527], [1.225, 3.182, 23.848], [0.185, 8.429, 24.695], [9.708, 2.982, 16.212], [1.051, 10.265, 20.11], [2.542, 4.891, 20.096], [4.041, 3.088, 17.536], [2.048, 3.179, 22.009], [0.866, 3.134, 13.166], [9.247, 1.848, 14.48], [2.177, 8.924, 11.927], [1.322, 7.824, 16.866], [5.125, 2.827, 14.035], [8.891, 9.207, 12.793], [0.974, 5.038, 14.957], [6.71, 3.652, 15.976], [6.102, 3.432, 12.614], [4.704, 7.345, 15.538], [3.562, 7.218, 13.018], [7.644, 3.471, 13.28], [6.792, 4.649, 18.672], [5.698, 1.745, 11.785], [5.793, 5.553, 15.766], [6.989, 8.218, 15.806], [9.928, 10.54, 16.706]]}, "run_times": ["melt and quench of 2 cells with the learned potential PET-MAD, 64 runs (161 atoms): 1,907 to 6,423 s each on 4 vCPUs (AMD EPYC, Intel Xeon).", "r²SCAN relaxation, 124 runs (161 atoms): 119 to 1,151 s each on 16 vCPUs (AMD EPYC, Intel Xeon).", "HSE06 single point, 4 runs (161 atoms): 482 to 932 s each on 16 vCPUs (AMD EPYC, Intel Xeon)."]}